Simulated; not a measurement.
{"material": "amorphous Nb₄₇Ti₄₇Si₆ oxide", "nominal_atomic_percent": {"Nb": 14.53, "O": 69.09, "Si": 1.85, "Ti": 14.53}, "how_its_cells_were_made": "The learned potential PET-MAD-S 1.6 cooled 6 melts of about 97 atoms (starting temperature 3100 to 4000 K) at 69 to 87 K/ps, with its pressure corrected to DFT's, to 45% of their starting temperature, and then to 300 K in a few ps. VASP, in r²SCAN+rVV10 without spin, then relaxed each glass's atoms and volume at 0 K. Springs kept the hot anions from pairing. So fast a quench leaves more disorder than a real glass has, and the composition may really crystallise or unmix.", "cell": "Number 5 of 6. One cell's values scatter about the glass's.", "atoms_in_the_cell": {"Nb": 14, "O": 67, "Si": 1, "Ti": 15}, "structure": {"method": "A learned potential's quench, last relaxed in r²SCAN+rVV10 by our DFT code.", "cubic_cell_side_angstrom": 10.841, "positions_angstrom": {"Nb": [[2.33, 5.33, 7.95], [1.47, 8.7, 0.02], [0.37, 10.18, 7.71], [5.18, 7.04, 7.66], [1.82, 2.03, 6.5], [4.53, 4.76, 0.96], [6.31, 9.21, 4.95], [10.18, 3.42, 2.05], [5.32, 7.81, 10.68], [6.43, 4.19, 5.67], [6.82, 10.4, 1.41], [0.76, 8.52, 3.21], [9.07, 0.18, 3.93], [3.73, 10.47, 8.84]], "O": [[3.71, 0.92, 7.3], [0.43, 9.83, 1.36], [0.22, 2.87, 6.27], [4.3, 3.36, 10.67], [6.04, 4.41, 2.1], [7.61, 4.96, 4.18], [5.45, 3.04, 6.74], [6.93, 7.46, 4.35], [1.0, 0.34, 6.2], [9.07, 6.37, 8.38], [5.76, 0.19, 5.49], [9.91, 3.43, 8.46], [5.45, 5.88, 10.67], [0.1, 9.37, 9.57], [2.74, 3.73, 7.26], [5.7, 1.34, 1.56], [2.51, 5.21, 4.17], [9.57, 7.57, 10.81], [1.35, 7.01, 9.83], [3.86, 6.15, 8.77], [9.63, 0.6, 8.09], [3.94, 3.15, 2.35], [7.89, 6.34, 2.18], [1.33, 1.7, 8.54], [7.05, 8.48, 0.53], [4.01, 7.53, 4.05], [5.85, 10.77, 8.36], [2.7, 5.25, 1.24], [7.55, 0.3, 10.66], [1.18, 2.94, 2.56], [2.57, 0.97, 1.56], [5.62, 9.58, 3.21], [10.7, 9.94, 4.0], [0.63, 5.65, 7.28], [7.54, 0.81, 2.91], [10.6, 4.62, 0.63], [2.75, 2.33, 4.88], [10.18, 4.68, 3.39], [1.06, 7.31, 1.51], [6.22, 5.74, 6.89], [10.2, 1.32, 2.67], [7.47, 1.56, 7.56], [8.35, 3.1, 1.94], [2.2, 9.69, 7.94], [8.09, 9.76, 5.06], [3.23, 6.51, 6.42], [10.37, 8.67, 7.23], [0.09, 1.96, 0.25], [5.19, 5.13, 4.56], [6.36, 7.38, 9.02], [8.42, 9.58, 2.23], [5.4, 8.51, 6.45], [5.05, 9.67, 0.91], [9.45, 6.21, 5.65], [2.49, 9.24, 2.77], [1.47, 7.52, 4.61], [8.32, 3.87, 6.52], [4.17, 1.0, 10.05], [1.59, 4.42, 9.63], [2.46, 10.14, 10.38], [8.19, 9.22, 8.73], [4.4, 8.73, 9.15], [9.88, 7.56, 3.01], [3.42, 7.92, 0.58], [9.14, 1.4, 5.29], [6.43, 2.69, 4.35], [5.24, 7.02, 1.95]], "Si": [[2.88, 6.66, 4.83]], "Ti": [[8.63, 7.82, 1.47], [9.07, 6.06, 3.91], [9.17, 2.22, 7.01], [0.47, 2.92, 9.51], [7.69, 0.11, 8.82], [0.78, 0.83, 1.52], [2.61, 3.52, 3.51], [4.04, 1.75, 0.84], [6.21, 6.11, 3.33], [9.53, 8.05, 8.98], [6.69, 2.64, 2.63], [9.67, 5.24, 7.17], [4.14, 8.56, 2.4], [5.56, 1.19, 6.92], [1.2, 5.77, 0.37]]}}, "density": {"method": "The volume that VASP's r²SCAN+rVV10 gave after the learned potential's quench.", "known_error": "It was 4% from the measured density (root mean square) in 45 oxide glasses and dense films.", "g_per_cm3": 4.06}, "thermal_conductivity": {"method": "Calculated by the harmonic theory of Allen and Feldman, in r²SCAN+rVV10 without spin, by our plane-wave PAW DFT code. That relaxed the cell's atoms again at its volume, to 0.003 eV/Å, and found its force constants by perturbation theory, at 500 eV and Γ. They were interpolated to 4×4×4 wavevectors, with the long-ranged forces of the Born charges. A mode's diffusivity sums its couplings to the others by the heat flux, and we gave that sum's delta function a Gaussian's standard deviation of 1.2 meV, which is four spacings of the lower half of the modes. The modes have Bose–Einstein statistics, and the structure is frozen at every temperature. Anharmonicity, the long free paths of sound waves, any electrons' heat and a film's interfaces are left out.", "known_error": "It usually reads low, and it failed its check on films. For about 55 bulk oxide glasses at room temperature, it gave a median 0.8 of the measured value, and 0.65 to 1.1 for eight in ten. About a quarter of those were measured as diffusivities, which we multiplied by our own heat capacities. For 19 oxide and nitride films the median was 0.8 too, but that range was 0.5 to 1.6, and it predicted the changes between one laboratory's films no better than assuming none. In–Zn and In–Ga–Zn oxides read 0.45 to 0.75, and no oxide of Hf or Zr could be checked. Other temperatures are nearly unchecked, and the cold values can be much lower still, as Si₃N₄'s was at 100 K.", "cautions": ["Some of these results are doubtful; see the notes after them."], "at_300_k_w_per_m_k": 0.885, "along_x_y_and_z_at_300_k_w_per_m_k": [0.896, 0.933, 0.826], "by_temperature_w_per_m_k": {"100 K": 0.433, "150 K": 0.603, "200 K": 0.727, "250 K": 0.818, "300 K": 0.885, "400 K": 0.971, "500 K": 1.02, "600 K": 1.05}, "notes_on_the_results": {"cautions": ["In this cell, some interpolated modes away from Γ are imaginary, and are left out."]}}, "dielectric_response": {"method": "Perturbation theory in r²SCAN+rVV10 by our DFT code, on a shifted 2×2×2 mesh, with the ions' part from the harmonic modes at Γ. One soft mode can dominate that part in a cell.", "known_error": "These weren't themselves checked against measurements. In 356 oxide cells both constants were a median 2% above those of a method in VASP, whose static constant erred by about 25% against measured oxides. That one was 1.6 to 1.8 times too high for five of nine films with much La or Zr, and only 0.4 to 0.6 of the four highest measured constants, those of Nb₂O₅, SrTa₂O₆, LaLuO₃ and a bismuth borate.", "electronic_dielectric_constant": 4.9, "static_dielectric_constant": 25.9, "mean_born_charges_e": {"Nb": 6.5, "O": -2.59, "Si": 4.18, "Ti": 5.22}}, "run_times": ["r²SCAN+rVV10 relaxation, perturbation theory with a field and Allen–Feldman sums in our DFT code (97 atoms): 567 s on 16 vCPUs (AMD EPYC)."]}